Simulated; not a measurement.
{"film": "Ir", "face": "Ir(111)", "precursor": "Ir(C2H4)2(acac)", "co_reactants": ["H2O2"], "abbreviations": {"Hacac": "acetylacetone (enol), C5H8O2", "acac": "acetylacetonate, C5H7O2"}, "about": "A calculated cycle of thermal atomic layer deposition (ALD), in growth on one face of the film itself, so it says nothing of nucleation on another material. Its values are calculated, and use a measurement only where they say so. The precursor and the process may never have been tried, and volatility wasn't calculated. * marks an adsorbed species, (g) a gas and (s) a solid. Formulas show which atoms are joined, and no multiple bonds.", "caveat": "In rev-vdW-DF2's tests of this slab with Cl, CO and an adatom, a finer k-mesh than the energies' moved an energy of adsorption by up to 0.02 eV (1.0%), a wider cell (where the site was the same) by 0.05 eV (2.3%), and more held layers by 0.06 eV (2.9%), where the percentages are of those energies' mean size.", "series": ["Thermal ALD on Ir(111) with H2O2, in which the metal's precursor changes", "Thermal ALD on Ir(111) from Ir(C2H4)2(acac), in which the co-reactant changes", "Thermal ALD from Ir(C2H4)2(acac) and H2O2, in which the film or its face changes"], "conditions": "Ir(C2H4)2(acac) at 10 Pa for 2 s, then H2O2 at 100 Pa for 10 s, each followed by 5 s in vacuum.", "method": {"slab": "The slab was cut from the crystal at rev-vdW-DF2's lattice (a = 3.859 Å), and is 11.1 Å thick, with its lowest 67% of atoms held.", "dft": "Plane-wave PAW DFT in our DFT code. Each adsorbed fragment and each step was calculated alone on a slab about 11 to 14 Å wide. Learned potentials proposed poses and paths, and rev-vdW-DF2 gave the structures and the adsorbates' harmonic vibrations. r²SCAN+rVV10, optB88-vdW and RPBE are single points on those. optB88-vdW is close kin to rev-vdW-DF2, so their agreement shows little. RPBE has no dispersion, and can leave a molecule unbound on those structures, which acts as a false barrier to its landing, so its kinetics means little for bulky precursors.", "network": "The steps were listed by rule: the loss of each ligand, the scissions of small fragments, chosen transfers of H and of ligands, and the ways to volatile products. A step outside that list may be faster. A metal complex or silane that any of our cycles doses is taken only in the pose in which it lands, even where a step makes it on the face. Some have a form that is lower by 0.2 to about 2 eV, so such a step can be far too slow. A larger ligand breaks down only by the one or two routes that a rough search with the learned potential PET-MAD found easiest, and takes H in one order. That choice matters: for one Ru precursor, adding other cycles' carbon fragments cut the growth 7 to 600 times, and the precursor's own deposition thousands of times.", "rates": "Harmonic transition-state theory, on the adsorbates' own modes less a saddle's lowest, with those under 50 cm⁻¹ raised to that, and ideal gases with their full entropy. There's no tunnelling, and equivalent paths count once. Diffusion and a molecule's landing in its adsorbed state are assumed to have no barrier. An atom joins or leaves a solid, with no barrier, as a bare adatom. On a flat face a lone one usually lies well above the solid, so the last ligand may leave more easily at a real step or island. A metal atom can also do so with one of the face's O, as at a kink, and in a further run with one halogen. Either can give etching, which may or may not be real. Where DFT's layers of a compound film's own elements, or of Al or Zn, gather into islands, atoms also pass straight between those and the solids, which can speed etching as well as growth, though a step's values are a lone adatom's. Other atoms first have to leave theirs.", "simulation": "Our own mean-field rate equations, with 15 sites a nm² and nothing fitted to measurements, ran from the clean face for up to 100 cycles. Residues can go on building up for thousands, so even a growth that isn't marked as still changing may later fall, or stop. By-products never return, one with a metal, Si or B but no C or H leaves no faster than its vapour pressure in that functional allows (where it isn't also a reactant, and the calculated solids and 100 Pa of O2 can make it up; RPBE's is often many powers of ten above the others', and can give false etching), and the face keeps its structure. In a cycle, residues stay on top and block the face, and a solid that their chemical potentials favour is only noted. The precursor was also run by itself, on the steps that all its cycles on this face share, and once more with its metal's carbides, nitrides, oxides and phosphides free to grow and one atomic layer of the film within reach. Any carbon of its own can also become graphite, with no barrier, in a third such run, and in no other. In those three its own O, and its N except on a nitride, are crowded as its other fragments are. No other solid has a surface of its own, so the model can miss the growth of an oxide that ends a real window. The cycles ended sooner only where they repeated exactly, or were very slow to integrate. Any others are marked as still changing if their deposit varied by over 5% plus 0.005 atoms a nm² in the last 30, unless they swing. A swing's mean can depend on the time steps. Bare foreign adatoms that are under 1e-20 a site name no solid, unless the face also holds islands of them, or bare carbon chains.", "crowding": "A fragment's binding weakens as in DFT's layers of it, or of one with the same two or more atoms other than H, and steeply beyond the densest, which a small cell can make too sharp for a large ligand. Any other, and NH3, is raised by the layer's spreading pressure times its van der Waals footprint, and if it's volatile by at most its binding. Any attraction in DFT's layers is left out, unless single atoms gather into islands. A gas with a calculated vapour pressure counts as volatile above 1e-4 Pa, a sharp switch that can itself start or stop the growth. Only this cycle's own layers lend their curves, so another cycle on this face may crowd the same fragment differently. A molecule that may lie on top of the layer takes almost no room, so one that evaporates slowly can pile up past a layer. A metal complex's saddle is raised as its reactants are, and any other by the mean of its two sides. There are no hydrogen bonds between unlike species, so NH3 and H2O are hindered too much. In 5678 of our rev-vdW-DF2 calculations of a fragment or a saddle in a layer of another, made after this rule was chosen, the mean rise was 0.52 eV, and 0.80 eV by this rule, whose mean error was 0.50 eV (77% of the rises' mean size). 40% of those layers were of O, CO, Cl or F, and 75% on pure metals. A full layer can jam, since a step's products need their whole size in it, which can give a false lack of growth. Growth can be very sensitive to those sizes: making one residue 7% smaller cut one cycle's a hundredfold, and giving fragments that differ only in H their own sizes, in place of one, moved some onsets by over 200 K, in several functionals alike. The model also assumes that H crowds only H, that bare metal atoms crowd only each other, that a co-reactant's own O, N, halogen, Si, B, Al or Zn species crowd only each other (but for O beside a halide or oxide precursor), and that all the rest crowd each other. In DFT's layers those groups do crowd each other. The assumption stands in for a real layer's defects and for reactions on top of it, so the groups' amounts can add up to more than a real face holds. One further run has a single group. Where a layer was calculated in two cells, and its lone fragment binds more strongly in the wider one than in the narrower, that gain is left out, as is any smaller repulsion."}, "checks_against_measurements": ["This model missed our pass mark against published processes (70% of each outcome right, and temperatures within 50 K, better than guessing their median and 75% in order). So did an earlier version, whose cases guided its changes. It ran at its own doses, on flat faces, and is fitted to no case, but wasn't built blind to any. Growth counted, self-limited or not, at any temperature that the paper tried, unless one foreign solid stayed favoured. The figures are rev-vdW-DF2's. Its new cases are too few for a pass. Of 6 processes that grew the metal, it grew it in 3, but all of those are just old cases with one more dose. In 6 that grew an oxide or a nitride, it grew no metal, but nothing else either. For 7 precursors, its temperatures of decomposition were a mean 219 K from the published ones (42% of the absolute temperature; +162 K with its sign), or 120 K (23%; +40 K) if their carbon can become graphite, against 85 K for guessing their median. Many of the published ones are only upper bounds, and one is disputed. On the old cases, which are no test of the changes, it grew the metal in 19 of the 24 that did (RPBE in 4, and rev-vdW-DF2 in 2 if every adsorbate crowds every other), and wrongly in 3 of the 11 that didn't. It was off by 78 K (16%; +58 K) in 18 lowest reported temperatures of growth, against 47 K for guessing, and by 267 K (50%; +255 K) in 8 of decomposition, or 126 K (24%; +37 K) with graphite, against 86 K. Temperatures outside 50 to 650 °C count as those ends, and without graphite 9 of the 15 precursors didn't decompose below 650 °C. Most of the processes that grew the metal burn the ligands of Ru, Rh or Ir, and none confirms the model's growth from a chloride, or of a silicide or an aluminide.", "Against the tabulated enthalpies of 26 whole reactions of 12 precursors (halides, carbonyls and RuO₄), for each molecule of precursor, the mean absolute error was 1.57 eV (47% of the mean size) in rev-vdW-DF2, 1.59 (47%) in r²SCAN+rVV10, 1.94 (57%) in optB88-vdW and 1.76 (52%) in RPBE. Every one was too far uphill in every method, so the methods' spread doesn't show this error. VASP repeated three of them in all but RPBE, and was a further 0.05 to 0.36 eV uphill (2% to 13% of the error). In rev-vdW-DF2, 93 differences between them of over 0.3 eV (5.1 on average) were 15% off, and 95% had the right sign. So rev-vdW-DF2 missed our pass mark (0.5 eV and 15%). For 3 that burn two precursors' ligands, the mean absolute error was 5.53 eV (8.9% of the mean size) in rev-vdW-DF2, 4.46 (7.1%) in r²SCAN+rVV10, 5.67 (9.1%) in optB88-vdW and 4.88 (7.8%) in RPBE. So rev-vdW-DF2 missed our pass mark (the same).", "Against 15 barriers of small molecules on Ru, Rh, Ir and NiAl, derived from measurements (three are those of functionals that match molecular beams, one of them RPBE), the mean absolute error was 0.41 eV (46% of the mean size) in rev-vdW-DF2, 0.50 (55%) in r²SCAN+rVV10, 0.35 (39%) in optB88-vdW and 0.16 (18%) in RPBE. On average rev-vdW-DF2 put the 7 from the gas 0.56 eV (77%) too low, the 5 splittings on the surface 0.29 eV (31%) too low and the 3 recombinations 0.28 eV (22%) too high. In rev-vdW-DF2, 29 differences between them of over 0.2 eV (0.87 on average) were 58% off, and 86% had the right sign. So rev-vdW-DF2 missed our pass mark (0.2 eV and 25%, with differences under 50% off and 85% right in sign). RPBE met it. Trends between faces are barely tested. No measured case had a halogen, a precursor or a large ligand, or was on Mo or a silicide.", "Against 9 binding energies of H, O and small molecules on Ru, Rh and Ir, derived from measurements, the mean absolute error was 0.33 eV (29% of the mean size) in rev-vdW-DF2, 0.49 (43%) in r²SCAN+rVV10, 0.33 (29%) in optB88-vdW and 0.29 (25%) in RPBE. In rev-vdW-DF2, all of them were too strong. RPBE's error is mostly that of NH₃ and two alkanes, which it binds too weakly or not at all. In rev-vdW-DF2, 7 differences between them of over 0.2 eV (0.61 on average) were 25% off, and 100% had the right sign. So rev-vdW-DF2 missed our pass mark (0.2 eV and 25%, with differences under 50% off and 85% right in sign). Trends between faces are barely tested. No measured case had a halogen, a precursor or a large ligand, or was on Mo or a compound."], "this_network": {"fragments": 63, "steps": {"with a saddle": 118, "with no saddle on their lowest proposed path": 3, "with an estimated top": 3, "left out for want of a value": 3}, "layers": 12, "left_out": ["Ir(C2H4)2(acac)* + O* → Ir(C2H4)2* + CH3C(O)2CHC(CH3)O*", "CH3CH* + O* → CH3C* + OH*", "OOH* → O2* + H*"]}, "how_steps_are_given": "Each functional's list is the reaction energy and the barrier (electronic, in eV), and log10 of the rate constant per second at 200, 300 and 400 °C. All are for the bare face, and count from reactants that lie apart, so crowding changes them. A rate is the constant times each reactant's coverage, and a landing's is for one site at its dose's pressure. The bonds and the prefactor are rev-vdW-DF2's, and the prefactor goes with the electronic barrier at 300 °C. The lists of fastest steps rank only scissions, chosen transfers and desorption, and not additions or most other reverse steps, which may be faster.", "cycle": {"simulation": "rev-vdW-DF2's at 275 °C", "outcome": "self-limited growth", "its last cycle's balance for each Ir atom, to two figures, without traces but with side reactions, which an endless supply of gas can make huge": "Ir(C2H4)2(acac)(g) + 16 H2O2(g) → Ir(s) + 0.072 Hacac(g) + 1.1 C2H4(g) + 6 CO2(g) + 0.59 CO(g) + 1.8 H2(g) + 0.96 O2(g) + 19 H2O(g)", "route": "One closed route along that cycle's net flows, for one unit of Ir. Others run beside it, so its net reaction needn't be the balance.", "net": {"reaction": "Ir(C2H4)2(acac)(g) + 47/2 H2O2(g) → Ir(s) + 9 CO2(g) + 31 H2O(g)", "electronic energy, and free energy at 200, 300 and 400 °C with each gas at 1 bar, in eV": {"rev-vdW-DF2": [-73.52, -84.04, -86.11, -88.13], "r²SCAN+rVV10": [-76.02, -86.54, -88.61, -90.63], "optB88-vdW": [-73.19, -83.71, -85.78, -87.8], "RPBE": [-75.56, -86.08, -88.16, -90.18]}, "agreement": "The functionals agree on the sign at 300 °C, where they differ by up to 2.83 eV, or 3% of its mean size.", "by_other_methods": {"about": "Enthalpy at 298 K, partly from measurement. The gases and the solid's free atoms are in each method, in Gaussians, with rev-vdW-DF2's vibrations. The atoms condense by their elements' measured enthalpies of sublimation (CRC Handbook, 2000), and a compound forms from its elements in rev-vdW-DF2. It has no spin–orbit coupling, whose lowering of a heavy atom would put deposition further downhill. No rate or simulation uses it. Against the tabulated enthalpies of 12 reductions of gaseous halides and oxides by H₂, the mean absolute error was 0.46 eV (20% of the mean size) in ωB97M-V, 0.55 (23%) in ωB97M(2) and 0.35 (15%) in CCSD(T). So ωB97M-V missed our pass mark (0.5 eV and 15%). On the 26 reactions by which the slabs' methods were checked, the mean absolute error was 0.72 eV (21% of the mean size) in ωB97M-V, 0.85 (25%) in ωB97M(2) and 0.32 (9.4%) in CCSD(T). On the 3 that burn ligands, the mean absolute error was 1.68 eV (2.7% of the mean size) in ωB97M-V, 1.68 (2.7%) in ωB97M(2) and 0.32 (2.1%) in CCSD(T) (on the 1 that gave a value). No scored case had Rh or Ir.", "enthalpy_at_25_°C_eV": {"CCSD(T)": -78.97, "ωB97M-V": -77.73, "ωB97M(2)": -78.36}}}, "doses": [{"dose": "Ir(C2H4)2(acac)", "sum": "Ir(C2H4)2(acac)(g) + 6 O* → Ir(s) + 2 CO2(g) + 4 H2O(g) + 7 CH*", "steps": [{"step": "Ir(C2H4)2(acac)(g) → Ir(C2H4)2(acac)*", "rev-vdW-DF2": [-2.49, 0.0, 3.6, 3.6, 3.6], "r²SCAN+rVV10": [-3.06, 0.0, 3.6, 3.6, 3.6], "optB88-vdW": [-2.48, 0.0, 3.6, 3.6, 3.6], "RPBE": [0.33, 0.33, -7.3, -6.5, -6.0]}, {"step": "Ir(C2H4)2(acac)* → Ir(C2H4)2* + acac*", "note": "Its top is the highest of several saddles.", "rev-vdW-DF2": [-0.51, 0.44, 8.9, 9.6, 10.2], "r²SCAN+rVV10": [-0.61, 0.47, 8.6, 9.4, 10.0], "optB88-vdW": [-0.42, 0.46, 8.7, 9.5, 10.1], "RPBE": [-0.75, 0.32, 10.2, 10.7, 11.1], "bonds_at_the_saddle": "Ir–O 2.61 Å", "log10_prefactor": 13.5}, {"step": "acac* → CH3C(CH)O* + CH3CO*", "rev-vdW-DF2": [-0.71, 0.39, 9.1, 9.8, 10.3], "r²SCAN+rVV10": [-0.8, 0.41, 9.0, 9.7, 10.2], "optB88-vdW": [-0.7, 0.37, 9.3, 10.0, 10.4], "RPBE": [-0.94, 0.36, 9.5, 10.1, 10.6], "bonds_at_the_saddle": "C–C 2.10 Å", "log10_prefactor": 13.2}, {"step": "Ir(C2H4)2* → Ir(C2H4)* + C2H4*", "rev-vdW-DF2": [-0.24, 0.26, 10.0, 10.4, 10.7], "r²SCAN+rVV10": [-0.21, 0.28, 9.7, 10.2, 10.5], "optB88-vdW": [-0.24, 0.27, 9.8, 10.3, 10.6], "RPBE": [-0.31, 0.32, 9.4, 9.9, 10.2], "bonds_at_the_saddle": "Ir–C 2.86 Å", "log10_prefactor": 12.7}, {"step": "CH3C(CH)O* → CH3CO* + CH*", "rev-vdW-DF2": [-0.5, 0.61, 6.7, 7.7, 8.4], "r²SCAN+rVV10": [-0.59, 0.6, 6.7, 7.8, 8.5], "optB88-vdW": [-0.45, 0.69, 5.8, 7.0, 7.8], "RPBE": [-0.42, 0.76, 5.1, 6.4, 7.3], "bonds_at_the_saddle": "C–C 1.77 Å", "log10_prefactor": 13.1}, {"step": "Ir(C2H4)* → Ir* + C2H4*", "rev-vdW-DF2": [0.68, 1.09, 0.6, 2.5, 3.9], "r²SCAN+rVV10": [0.74, 1.11, 0.4, 2.4, 3.8], "optB88-vdW": [0.67, 1.12, 0.3, 2.3, 3.7], "RPBE": [1.04, 1.48, -3.6, -0.9, 1.0], "bonds_at_the_saddle": "Ir–C 2.36 Å", "log10_prefactor": 12.1}, {"step": "C2H4* → CH2CH* + H*", "times": "2", "rev-vdW-DF2": [-0.17, 0.28, 10.9, 11.2, 11.4], "r²SCAN+rVV10": [-0.25, 0.2, 11.7, 11.8, 12.0], "optB88-vdW": [-0.08, 0.4, 9.6, 10.1, 10.5], "RPBE": [-0.06, 0.39, 9.7, 10.2, 10.6], "bonds_at_the_saddle": "C–H 1.48 Å", "log10_prefactor": 13.6}, {"step": "CH2CH* → C2H2* + H*", "times": "2", "rev-vdW-DF2": [-0.35, 0.32, 10.6, 11.1, 11.4], "r²SCAN+rVV10": [-0.48, 0.21, 11.8, 12.0, 12.2], "optB88-vdW": [-0.29, 0.42, 9.5, 10.2, 10.6], "RPBE": [-0.29, 0.38, 10.0, 10.5, 10.9], "bonds_at_the_saddle": "C–H 1.37 Å", "log10_prefactor": 13.8}, {"step": "C2H2* → 2 CH*", "times": "2", "rev-vdW-DF2": [-0.63, 0.63, 6.7, 7.7, 8.5], "r²SCAN+rVV10": [-0.71, 0.61, 6.9, 7.9, 8.7], "optB88-vdW": [-0.56, 0.67, 6.2, 7.4, 8.2], "RPBE": [-0.58, 0.66, 6.4, 7.5, 8.3], "bonds_at_the_saddle": "C–C 2.33 Å", "log10_prefactor": 13.3}, {"step": "Ir* → Ir(s)", "reaction_energy_eV": {"rev-vdW-DF2": -1.83, "r²SCAN+rVV10": -1.93, "optB88-vdW": -1.73, "RPBE": -1.72}}, {"step": "CH3CO* + O* → CH3C(O)O*", "times": "2", "rev-vdW-DF2": [-0.36, 1.0, 1.7, 3.5, 4.8], "r²SCAN+rVV10": [-0.37, 1.04, 1.3, 3.2, 4.6], "optB88-vdW": [-0.38, 1.03, 1.4, 3.3, 4.6], "RPBE": [-0.57, 1.1, 0.6, 2.7, 4.1], "bonds_at_the_saddle": "C–O 1.69 Å", "log10_prefactor": 12.4}, {"step": "CH3C(O)O* → CH2C(O)O* + H*", "times": "2", "rev-vdW-DF2": [0.4, 1.3, -0.1, 2.1, 3.6], "r²SCAN+rVV10": [0.25, 1.21, 0.9, 2.9, 4.3], "optB88-vdW": [0.49, 1.42, -1.4, 1.0, 2.7], "RPBE": [0.81, 1.68, -4.1, -1.3, 0.8], "bonds_at_the_saddle": "C–H 1.44 Å", "log10_prefactor": 13.5}, {"step": "CH2C(O)O* → CHC(O)O* + H*", "times": "2", "rev-vdW-DF2": [0.13, 0.65, 7.8, 8.9, 9.6], "r²SCAN+rVV10": [0.24, 0.77, 6.6, 7.9, 8.8], "optB88-vdW": [0.16, 0.71, 7.3, 8.4, 9.2], "RPBE": [-0.07, 0.45, 10.0, 10.6, 11.1], "bonds_at_the_saddle": "C–H 1.48 Å", "log10_prefactor": 14.6}, {"step": "CHC(O)O* → CO2* + CH*", "times": "2", "rev-vdW-DF2": [-0.68, 0.59, 7.8, 8.8, 9.5], "r²SCAN+rVV10": [-0.68, 0.59, 7.8, 8.8, 9.6], "optB88-vdW": [-0.7, 0.65, 7.2, 8.3, 9.1], "RPBE": [-1.05, 0.65, 7.1, 8.3, 9.1], "bonds_at_the_saddle": "C–C 1.86 Å", "log10_prefactor": 14.0}, {"step": "CO2* → CO2(g)", "times": "2", "rev-vdW-DF2": [0.17, 0.17, 12.3, 12.5, 12.6], "r²SCAN+rVV10": [0.26, 0.26, 11.4, 11.7, 11.9], "optB88-vdW": [0.22, 0.22, 11.8, 12.0, 12.2], "RPBE": [-0.1, 0.0, 13.0, 13.1, 13.1], "log10_prefactor": 14.0}, {"step": "H* + O* → OH*", "times": "8", "rev-vdW-DF2": [0.26, 1.18, 1.0, 3.1, 4.6], "r²SCAN+rVV10": [0.29, 1.33, -0.6, 1.8, 3.5], "optB88-vdW": [0.25, 1.21, 0.7, 2.9, 4.4], "RPBE": [0.2, 1.17, 1.1, 3.2, 4.7], "bonds_at_the_saddle": "O–H 1.43 Å", "log10_prefactor": 13.5}, {"step": "2 OH* → H2O* + O*", "times": "4", "rev-vdW-DF2": [-0.49, 0.0, 13.0, 13.1, 13.1], "r²SCAN+rVV10": [-0.47, 0.0, 13.0, 13.1, 13.1], "optB88-vdW": [-0.48, 0.0, 13.0, 13.1, 13.1], "RPBE": [-0.58, 0.0, 13.0, 13.1, 13.1], "bonds_at_the_saddle": "O–H 1.23 Å, H–O 1.20 Å", "log10_prefactor": 13.1}, {"step": "H2O* → H2O(g)", "times": "4", "rev-vdW-DF2": [0.53, 0.53, 10.0, 10.8, 11.3], "r²SCAN+rVV10": [0.7, 0.7, 8.2, 9.3, 10.1], "optB88-vdW": [0.52, 0.52, 10.1, 10.9, 11.4], "RPBE": [0.08, 0.08, 13.0, 13.1, 13.1], "log10_prefactor": 15.5}]}, {"dose": "H2O2", "sum": "47/2 H2O2(g) + 7 CH* → 7 CO2(g) + 27 H2O(g) + 6 O*", "steps": [{"step": "H2O2(g) → H2O2*", "times": "47/2", "rev-vdW-DF2": [-0.66, 0.0, 5.1, 5.1, 5.1], "r²SCAN+rVV10": [-0.84, 0.0, 5.1, 5.1, 5.1], "optB88-vdW": [-0.66, 0.0, 5.1, 5.1, 5.1], "RPBE": [-0.08, 0.0, 2.8, 2.9, 2.9]}, {"step": "H2O2* → 2 OH*", "times": "47/2", "rev-vdW-DF2": [-2.38, 0.07, 12.1, 12.3, 12.4], "r²SCAN+rVV10": [-2.59, 0.11, 11.8, 12.0, 12.1], "optB88-vdW": [-2.38, 0.07, 12.2, 12.3, 12.4], "RPBE": [-2.07, 0.14, 11.4, 11.7, 11.8], "bonds_at_the_saddle": "O–O 1.58 Å", "log10_prefactor": 12.9}, {"step": "2 OH* → H2O* + O*", "times": "27", "values": "as above"}, {"step": "H2O* → H2O(g)", "times": "27", "values": "as above"}, {"step": "CH* + O* → HCO*", "times": "7", "rev-vdW-DF2": [0.29, 1.7, -4.9, -1.7, 0.5], "r²SCAN+rVV10": [0.35, 1.84, -6.3, -2.9, -0.5], "optB88-vdW": [0.21, 1.69, -4.7, -1.6, 0.6], "RPBE": [0.12, 1.67, -4.5, -1.4, 0.8], "bonds_at_the_saddle": "C–O 1.88 Å", "log10_prefactor": 13.2}, {"step": "HCO* → CO* + H*", "times": "7", "rev-vdW-DF2": [-1.07, 0.51, 8.8, 9.6, 10.2], "r²SCAN+rVV10": [-1.16, 0.61, 7.7, 8.8, 9.5], "optB88-vdW": [-1.07, 0.5, 8.9, 9.7, 10.3], "RPBE": [-1.24, 0.36, 10.4, 10.9, 11.3], "bonds_at_the_saddle": "C–H 1.18 Å", "log10_prefactor": 14.1}, {"step": "CO* + O* → CO2*", "times": "7", "rev-vdW-DF2": [0.8, 1.28, -0.9, 1.5, 3.2], "r²SCAN+rVV10": [0.99, 1.42, -2.3, 0.4, 2.2], "optB88-vdW": [0.75, 1.3, -1.0, 1.4, 3.0], "RPBE": [0.36, 1.35, -1.5, 1.0, 2.7], "bonds_at_the_saddle": "O–C 1.76 Å", "log10_prefactor": 12.8}, {"step": "CO2* → CO2(g)", "times": "7", "values": "as above"}, {"step": "H* + O* → OH*", "times": "7", "values": "as above"}]}]}, "competing_reactions": {"fastest_steps_of_each_reactant_and_ligand": {"Ir(C2H4)2(acac)*": [{"step": "Ir(C2H4)2(acac)* + H* → Ir(C2H4)2* + Hacac*", "note": "Its top isn't a converged saddle, but is held where a learned potential's was.", "rev-vdW-DF2": [-0.41, 0.37, 10.7, 11.3, 11.7], "r²SCAN+rVV10": [-0.48, 0.55, 8.8, 9.7, 10.4], "optB88-vdW": [-0.3, 0.38, 10.6, 11.2, 11.6], "RPBE": [-0.61, 0.12, 13.0, 13.1, 13.1], "log10_prefactor": 14.6}, {"step": "Ir(C2H4)2(acac)* → Ir(CH3C(O)CC(CH3)O)(C2H4)2* + H*", "rev-vdW-DF2": [-0.61, 0.67, 8.8, 9.7, 10.4], "r²SCAN+rVV10": [-0.7, 0.67, 8.8, 9.7, 10.4], "optB88-vdW": [-0.52, 0.78, 7.6, 8.8, 9.6], "RPBE": [-0.67, 0.61, 9.4, 10.3, 10.9], "bonds_at_the_saddle": "C–H 1.59 Å", "log10_prefactor": 15.6}, {"step": "Ir(C2H4)2(acac)* → Ir(C2H4)2* + acac*", "values": "as above"}, {"step": "Ir(C2H4)2(acac)* → Ir(C2H4)2(acac)(g)", "rev-vdW-DF2": [2.49, 2.49, -6.1, -1.5, 1.6], "r²SCAN+rVV10": [3.06, 3.06, -12.2, -6.6, -2.6], "optB88-vdW": [2.48, 2.48, -6.0, -1.5, 1.7], "RPBE": [-0.33, 0.0, 13.0, 13.1, 13.1], "log10_prefactor": 20.3}], "H2O2*": [{"step": "acac* + H2O2* → Hacac* + OOH*", "rev-vdW-DF2": [0.07, 0.07, 12.2, 12.4, 12.6], "r²SCAN+rVV10": [0.06, 0.06, 12.2, 12.5, 12.6], "optB88-vdW": [0.05, 0.05, 12.3, 12.6, 12.7], "RPBE": [0.15, 0.15, 11.3, 11.5, 11.5], "bonds_at_the_saddle": "O–H 1.23 Å, O–H 1.24 Å", "log10_prefactor": 13.0}, {"step": "H2O2* → 2 OH*", "values": "as above"}, {"step": "H2O2* → H2O2(g)", "rev-vdW-DF2": [0.66, 0.66, 9.1, 10.2, 10.9], "r²SCAN+rVV10": [0.84, 0.84, 7.1, 8.6, 9.5], "optB88-vdW": [0.66, 0.66, 9.0, 10.1, 10.9], "RPBE": [0.08, 0.08, 13.0, 13.1, 13.1], "log10_prefactor": 16.0}], "C2H4*": [{"step": "C2H4* → CH2CH* + H*", "values": "as above"}, {"step": "C2H4* → C2H4(g)", "rev-vdW-DF2": [1.39, 1.39, 2.7, 5.1, 6.8], "r²SCAN+rVV10": [1.6, 1.6, 0.4, 3.2, 5.2], "optB88-vdW": [1.35, 1.35, 3.1, 5.5, 7.1], "RPBE": [0.61, 0.61, 11.0, 12.0, 12.7], "log10_prefactor": 17.3}, {"step": "C2H4* + O* → CH2CH* + OH*", "rev-vdW-DF2": [0.09, 1.26, 0.9, 3.0, 4.5], "r²SCAN+rVV10": [0.05, 1.34, 0.1, 2.3, 3.9], "optB88-vdW": [0.17, 1.33, 0.2, 2.4, 4.0], "RPBE": [0.14, 1.34, 0.2, 2.4, 3.9], "bonds_at_the_saddle": "C–H 1.37 Å, H–O 1.24 Å", "log10_prefactor": 14.1}], "acac*": [{"step": "acac* + H2O2* → Hacac* + OOH*", "values": "as above"}, {"step": "acac* → CH3C(O)CC(CH3)O* + H*", "rev-vdW-DF2": [-0.39, 0.5, 9.4, 10.2, 10.7], "r²SCAN+rVV10": [-0.48, 0.52, 9.2, 10.0, 10.5], "optB88-vdW": [-0.36, 0.51, 9.2, 10.0, 10.6], "RPBE": [-0.46, 0.32, 11.2, 11.7, 12.0], "bonds_at_the_saddle": "C–H 1.48 Å", "log10_prefactor": 14.5}, {"step": "acac* → CH3C(CH)O* + CH3CO*", "values": "as above"}]}, "the_precursor_alone": {"about": "One dose and purge of the precursor on the clean face at 400 °C, in rev-vdW-DF2's simulation.", "gases_given_off_less_taken_up_per_nm2": {"H2(g)": 7.9, "CO(g)": 3.4, "Ir(C2H4)2(acac)(g)": -1.8, "C2H4(g)": 1.7, "C2H2(g)": 1.2, "Hacac(g)": 0.11, "CH2CO(g)": 0.0063}, "left_on_each_nm2": {"C*": 3.2, "CH*": 1.2, "C2*": 0.9, "CHC*": 0.27}, "one_of_its_routes": "Ir(C2H4)2(acac)(g) → Ir(s) + 2 C2H4(g) + 2 CO(g) + 5/2 H2(g) + 2 CH* + C*", "steps": [{"step": "Ir(C2H4)2(acac)(g) → Ir(C2H4)2(acac)*", "values": "as above"}, {"step": "Ir(C2H4)2(acac)* → Ir(CH3C(O)CC(CH3)O)(C2H4)2* + H*", "values": "as above"}, {"step": "Ir(CH3C(O)CC(CH3)O)(C2H4)2* → Ir(C2H4)2* + CH3C(O)CC(CH3)O*", "note": "Its lowest proposed path had no saddle. Any further barrier is the height of a pose on that path over the lowest one.", "rev-vdW-DF2": [-0.29, 0.11, 11.4, 11.6, 11.8], "r²SCAN+rVV10": [-0.39, 0.14, 11.2, 11.4, 11.6], "optB88-vdW": [-0.26, 0.06, 11.9, 12.0, 12.1], "RPBE": [-0.54, 0.1, 11.6, 11.7, 11.9], "log10_prefactor": 12.6}, {"step": "CH3C(O)CC(CH3)O* → CH3C(C)O* + CH3CO*", "rev-vdW-DF2": [-0.19, 0.73, 5.0, 6.3, 7.1], "r²SCAN+rVV10": [-0.17, 0.74, 4.9, 6.2, 7.1], "optB88-vdW": [-0.17, 0.83, 4.0, 5.4, 6.4], "RPBE": [-0.48, 0.88, 3.5, 5.0, 6.0], "bonds_at_the_saddle": "C–C 1.90 Å", "log10_prefactor": 12.7}, {"step": "Ir(C2H4)2* → Ir(C2H4)* + C2H4*", "values": "as above"}, {"step": "CH3C(C)O* → CH3CO* + C*", "rev-vdW-DF2": [-0.16, 0.63, 5.1, 6.3, 7.0], "r²SCAN+rVV10": [-0.36, 0.52, 6.3, 7.2, 7.8], "optB88-vdW": [-0.11, 0.71, 4.3, 5.6, 6.5], "RPBE": [0.12, 0.95, 1.7, 3.4, 4.6], "bonds_at_the_saddle": "C–C 1.96 Å", "log10_prefactor": 11.8}, {"step": "Ir(C2H4)* → Ir* + C2H4*", "values": "as above"}, {"step": "CH3CO* → CH2CO* + H*", "times": "2", "rev-vdW-DF2": [0.23, 0.95, 3.2, 4.7, 5.8], "r²SCAN+rVV10": [0.11, 0.88, 3.9, 5.4, 6.4], "optB88-vdW": [0.33, 1.08, 1.8, 3.5, 4.8], "RPBE": [0.49, 1.19, 0.6, 2.6, 4.0], "bonds_at_the_saddle": "C–H 1.48 Å", "log10_prefactor": 13.1}, {"step": "CH2CO* → CHCO* + H*", "times": "2", "rev-vdW-DF2": [-0.23, 0.38, 10.8, 11.3, 11.7], "r²SCAN+rVV10": [-0.17, 0.45, 10.1, 10.7, 11.2], "optB88-vdW": [-0.22, 0.42, 10.3, 10.9, 11.4], "RPBE": [-0.35, 0.26, 12.1, 12.4, 12.6], "bonds_at_the_saddle": "C–H 1.43 Å", "log10_prefactor": 14.7}, {"step": "CHCO* → CO* + CH*", "times": "2", "rev-vdW-DF2": [-1.31, 0.41, 9.4, 10.1, 10.6], "r²SCAN+rVV10": [-1.49, 0.37, 9.9, 10.5, 10.9], "optB88-vdW": [-1.3, 0.44, 9.2, 9.9, 10.4], "RPBE": [-1.37, 0.39, 9.6, 10.3, 10.8], "bonds_at_the_saddle": "C–C 1.66 Å", "log10_prefactor": 13.7}, {"step": "C2H4* → C2H4(g)", "times": "2", "values": "as above"}, {"step": "CO* → CO(g)", "times": "2", "rev-vdW-DF2": [2.18, 2.18, -6.5, -2.7, 0.0], "r²SCAN+rVV10": [2.43, 2.43, -9.2, -4.8, -1.8], "optB88-vdW": [2.13, 2.13, -6.0, -2.3, 0.4], "RPBE": [1.8, 1.8, -2.5, 0.7, 2.9], "log10_prefactor": 16.5}, {"step": "2 H* → H2*", "times": "5/2", "rev-vdW-DF2": [0.96, 1.01, 4.0, 6.0, 7.3], "r²SCAN+rVV10": [1.18, 1.19, 2.2, 4.4, 6.0], "optB88-vdW": [0.88, 0.95, 4.7, 6.5, 7.8], "RPBE": [0.77, 0.93, 4.9, 6.7, 7.9], "bonds_at_the_saddle": "H–H 0.76 Å", "log10_prefactor": 14.9}, {"step": "H2* → H2(g)", "times": "5/2", "rev-vdW-DF2": [0.05, 0.05, 11.1, 11.0, 11.0], "r²SCAN+rVV10": [0.06, 0.06, 11.0, 10.9, 10.9], "optB88-vdW": [0.06, 0.06, 11.0, 10.9, 10.9], "RPBE": [-0.02, 0.0, 11.8, 11.6, 11.5], "log10_prefactor": 11.4}, {"step": "Ir* → Ir(s)", "values": "as above"}]}, "by_thermodynamics": {"about": "Each reactant's most favourable overall reaction by itself or with the film, whatever its rate, among the calculated solids and this network's gases, by rev-vdW-DF2's free energy at 300 °C.", "Ir(C2H4)2(acac)": {"reaction": "Ir(C2H4)2(acac)(g) → Ir(s) + 17/4 C(s) + CO2(g) + 15/4 CH4(g)", "electronic energy, and free energy at 200, 300 and 400 °C with each gas at 1 bar, in eV": {"rev-vdW-DF2": [-4.35, -6.82, -7.28, -7.73], "r²SCAN+rVV10": [-4.37, -6.84, -7.31, -7.76], "optB88-vdW": [-4.28, -6.75, -7.21, -7.66], "RPBE": [-4.21, -6.68, -7.14, -7.59]}, "agreement": "The functionals agree on the sign at 300 °C, where they differ by up to 0.17 eV, or 2% of its mean size."}, "H2O2": {"reaction": "1/2 Ir(s) + H2O2(g) → 1/2 IrO2(s) + H2O(g)", "electronic energy, and free energy at 200, 300 and 400 °C with each gas at 1 bar, in eV": {"rev-vdW-DF2": [-2.42, -2.28, -2.25, -2.22], "r²SCAN+rVV10": [-2.63, -2.5, -2.47, -2.43], "optB88-vdW": [-2.54, -2.4, -2.37, -2.34], "RPBE": [-2.03, -1.9, -1.87, -1.83]}, "agreement": "The functionals agree on the sign at 300 °C, where they differ by up to 0.60 eV, or 27% of its mean size."}}, "decomposition_in_the_gas": {"method": "Single points in Gaussian bases in our DFT code, on PBE0-D3(BJ) structures, for the single steps that a search with the learned potential OrbMol-v2 found likeliest. Saddles have transition-state theory's rates, and bonds that break without one a ceiling, from rejoining at every collision. The rates are for 10 Pa of the vapour in 100 Pa of N2, and are forward ones alone, so less is lost where the products rejoin. Surfaces, chains and routes of several steps aren't counted, and can be far faster. Against 5 measured rates of silanes' and aluminium alkyls' eliminations at high pressure, the rates were off by a mean factor of 18.1 in ωB97M-V, 19.8 in PBE0-D3(BJ) and 86.0 in r²SCAN-D4. As free-energy barriers, in ωB97M-V, 8 differences between them of over 0.2 eV (0.68 on average) were 29% off, and 100% had the right sign. So ωB97M-V missed our pass mark (tenfold, with differences under 50% off and 85% right in sign). No transition metal's rate was checked, nor the slowing at low pressure. These rates aren't in the simulation.", "Ir(C2H4)2(acac)": {"no_result": "It isn't given here."}, "H2O2": {"fastest_at_400_°C": "H2O2 → 2 OH", "doubts": ["The total lacks H2O2 → H2 + O2, which has no rate but may be faster."], "log10 of a ceiling on the calculated channels' forward rate per second at 200, 300 and 400 °C": {"ωB97M-V": [-11.9, -8.1, -5.5], "PBE0-D3(BJ)": [-11.1, -7.5, -4.9], "r²SCAN-D4": [-10.5, -7.0, -4.5], "ωB97M(2)": [-12.1, -8.3, -5.6], "CCSD(T)": [-11.5, -7.8, -5.2]}}}}, "simulated_growth": {"about": "Simulated every 25 °C. Growth is the metal's atoms a nm² in the last cycle, and counts from 0.15. It's unlimited, as in chemical vapour deposition, if it's over 30 or if a dose of the precursor by itself still deposits over a quarter as much after 200 to 1,900 s of it, on the shared steps, which lack any traps or routes that this cycle's add. That deposit may then still be changing, by tenfold or more. What one reactant deposits otherwise is named at about that share, and etching is a net loss of the metal. Such rates assume an endless supply of gas. Self-limited growth needn't be saturated, since the cycle may clear the residues that stop a reactant by itself. A window is where growth is self-limited, the metal's share of the deposit is within 9 at.% of the film's, the precursor doesn't go on depositing with its residues, and no foreign solid is named. One is named only if it's favoured at the end of every dose (in unlimited growth, of the precursor's), among the elements and the incomplete set of compounds, nearly all binary, that were calculated. The face also has to hold over one atom a nm² of each of its foreign elements, even if only in whole ligands, so a solid may be favoured within a window too. Of several, the one that gains most for each of its atoms is named, though another may be more stable. Wherever growth passed those tests as self-limited, up to five cycles were also run with the precursor's dose 100 times as long, and likewise with that of any co-reactant with Al or Zn. The precursor's part of a deposit is its metal, and that co-reactant's is all the rest. Unless that part was then under 4.5 atoms a nm², or under 7.5 times the usual growth, whole runs followed with the dose 10 and 100 times as long, and one that swings gives its mean. A rise from one length to the next is steep if each usual dose's length adds over 0.15 atoms a nm², and over a quarter of the usual growth. Growth doesn't count as self-limited where that part passes 45 atoms a nm² (80 for the precursor on a metal, with a co-reactant of Si or B, or with one of Al or Zn where the precursor alone deposits under 0.15) with or after a steep rise, even if it then levels off. Where the hundredfold dose gave under 45, but over 13.5 and over 22.5 times the usual growth, a dose 1,000 times as long was run too, which counts only if its own rise is steep. All those runs start from the clean face, which a longer dose can poison sooner, so a rise can be missed. The amounts are given up to 400 °C, and not for the further runs. All four functionals put every checked deposition from a halide, a carbonyl or RuO4 too far uphill, by about half of its enthalpy's mean size, so a lack of growth, or etching, may be false even where they agree.", "doubt": "The precursor's carbon has no sink in the model's main runs, so any that stays shuts the face, and limits the growth by assumption. A lack of deposition by the precursor alone, or a window's upper end, is therefore no sign that it's stable. In the other limit, if its carbon can also become graphite with no barrier, which may be too easy, the precursor alone first goes on depositing at 150 °C in rev-vdW-DF2. Only bare C atoms and chains become graphite, so any other fragments can jam the face, and delay that by over 100 K. IrO2 or IrO3 leaves as fast as its vapour pressure in the model allows at 325 to 600 and 650 °C in rev-vdW-DF2; 500 to 650 °C in r²SCAN+rVV10; 325 to 650 °C in optB88-vdW. That rate is an upper bound, and the pressure can be several powers of ten off, so any etching, onset or end of growth there is unsure. Up to 400 °C the film is etched as IrO3 in only some functionals (400 °C in rev-vdW-DF2; 100 to 400 °C in RPBE), so that may be their error. At 100 °C that gas's vapour pressure is about 1e-16 Pa in rev-vdW-DF2, 1e-25 Pa in r²SCAN+rVV10, 1e-17 Pa in optB88-vdW and 1e3 Pa in RPBE.", "rev-vdW-DF2": {"outcomes": {"50 to 100 °C": "no growth of Ir, with solid C favoured", "125 °C": "no growth of Ir, with solid IrO2 favoured", "150 to 175 °C": "self-limited growth, with solid C favoured", "200 to 350 °C": "self-limited growth", "375 °C": "unlimited growth, with solid C favoured", "400 to 650 °C": "etching"}, "°C": [100, 150, 200, 250, 300, 350, 400], "Ir in a cycle": [0, 0.83, 2.0, 2.2, 2.4, 1.7, -4.6], "Ir from the precursor alone, with no sink for its carbon": [0.024, 0, 0, 0, 0.037, 0.18, 0.4], "Ir from the precursor alone, if its residues can form solids, and its carbon graphite, with no barrier": [0.028, 0.17, 2.0, 25, 220, 1400, 6400], "still_changing_in_the_last_cycle": "100 °C", "earlier_cycles_that_did_grow_where_the_last_doesn't,_if_ten_or_more": {"125 °C": 17}, "C left in broken ligands by its first dose": [9.4, 9.5, 10, 11, 9.8, 8.1, 6.7], "at_125_°C_where_the_cycles_give_no_growth": {"left_on_each_nm2": {"O*": 10, "CH3C(O)O*": 5.7, "Ir(C2H4)*": 0.15}, "most_limiting_step": "CH3C(O)O* → CH2C(O)O* + H*, in the dose and purge of H2O2. Its barrier on the bare face is 1.30 eV. Made ten times faster both ways, it raises the growth a few cycles later from 0.14 to 0.73, the most of 44 tried that pile up no residue. Over the last 20 of 200 more cycles the mean growth is 0.75 with that haste, and 0.14 without."}}, "r²SCAN+rVV10": {"outcomes": {"50 to 75 °C": "no growth of Ir, with solid C favoured", "100 °C": "no growth of Ir, with solid IrO2 favoured", "125 °C": "self-limited growth, with solid IrO2 favoured", "150 °C": "self-limited growth, with solid C favoured", "175 to 400 °C": "self-limited growth", "425 to 575 °C": "unlimited growth, with solid C favoured", "600 to 650 °C": "etching"}, "°C": [100, 150, 200, 250, 300, 350, 400], "Ir in a cycle": [0.062, 1.3, 1.6, 1.8, 1.9, 2.1, 2.3], "Ir from the precursor alone, with no sink for its carbon": [0.016, 0, 0, 0, 0.021, 0.11, 0.4], "Ir from the precursor alone, if its residues can form solids, and its carbon graphite, with no barrier": [0.017, 0.031, 0.45, 4.9, 44, 300, 1600], "atoms a nm² in a cycle with longer doses of Ir(C2H4)2(acac)": {"375 °C": {"times as long": [1, 10, 100], "Ir": [2.1, 3.5, 17]}, "400 °C": {"times as long": [1, 10, 100], "Ir": [2.3, 4.9, 31]}}, "C left in broken ligands by its first dose": [11, 11, 11, 9.8, 10, 9.6, 8.7], "at_100_°C_where_the_cycles_give_no_growth": {"left_on_each_nm2": {"O*": 11, "CH3C(O)O*": 4.5, "Ir(C2H4)*": 1.1, "CH*": 0.22}, "most_limiting_step": "CH3C(O)O* → CH2C(O)O* + H*, in the dose and purge of H2O2. Its barrier on the bare face is 1.21 eV. Made ten times faster both ways, it raises the growth a few cycles later from 0.062 to 0.11, the most of 42 tried that pile up no residue. Over the last 20 of 200 more cycles the mean growth is 0.16 with that haste, and 0.061 without."}}, "optB88-vdW": {"outcomes": {"50 to 125 °C": "no growth of Ir, with solid C favoured", "150 °C": "no growth of Ir, with solid IrO2 favoured", "175 °C": "self-limited growth, with solid IrO2 favoured", "200 to 225 °C": "self-limited growth, with solid C favoured", "250 to 350 °C": "self-limited growth", "375 to 400 °C": "unlimited growth, with solid C favoured", "425 to 650 °C": "etching"}, "°C": [100, 150, 200, 250, 300, 350, 400], "Ir in a cycle": [0, 0.047, 1.4, 2.9, 3.7, 3.6, 2.6], "Ir from the precursor alone, with no sink for its carbon": [0.018, 0, 0, 0.006, 0.094, 0.7, 2.2], "Ir from the precursor alone, if its residues can form solids, and its carbon graphite, with no barrier": [0.018, 0.24, 2.7, 32, 280, 1700, 7500], "atoms a nm² in a cycle with longer doses of Ir(C2H4)2(acac)": {"350 °C": {"times as long": [1, 10, 100], "Ir": [3.6, 6.5, 35]}}, "still_changing_in_the_last_cycle": "100 °C", "earlier_cycles_that_did_grow_where_the_last_doesn't,_if_ten_or_more": {"125 °C": 10}, "C left in broken ligands by its first dose": [9.1, 9.1, 13, 14, 14, 10, 5.5], "at_150_°C_where_the_cycles_give_no_growth": {"left_on_each_nm2": {"O*": 9.5, "CH3C(O)O*": 6.3, "IrO3*": 0.52}, "most_limiting_step": "CH3C(O)O* → CH2C(O)O* + H*, in the dose and purge of H2O2. Its barrier on the bare face is 1.42 eV. Made ten times faster both ways, it raises the growth a few cycles later from 0.047 to 0.38, the most of 40 tried that pile up no residue. Over the last 20 of 200 more cycles the mean growth is 0.38 with that haste, and 0.047 without."}}, "RPBE": {"outcomes": {"50 to 75 °C": "no growth of Ir", "100 to 650 °C": "etching"}, "°C": [100, 150, 200, 250, 300, 350, 400], "Ir in a cycle": [-0.36, -2.2, -8.8, -26, -62, -120, -220], "Ir from the precursor alone, with no sink for its carbon": [0, 0, 0, 0, 0, 0, 0], "Ir from the precursor alone, if its residues can form solids, and its carbon graphite, with no barrier": [0, 0, 0, 0, 0, 0, 0], "C left in broken ligands by its first dose": [0, 0, 0, 0, 0, 0, 0], "at_75_°C_where_the_cycles_give_no_growth": {"left_on_each_nm2": {"O*": 7.4, "IrO2*": 0.25}}}, "rev-vdW-DF2, if every adsorbate crowds every other": {"50 to 250 °C": "no growth of Ir, with solid C favoured", "275 to 300 °C": "no growth of Ir, with solid IrO2 favoured", "325 °C": "self-limited growth, with solid C favoured", "350 °C": "self-limited growth", "375 °C": "unlimited growth, with solid C favoured", "400 to 650 °C": "etching"}}, "one_simulated_cycle": {"about": "Cycle 3 of rev-vdW-DF2's simulation at 275 °C, on each nm². Only the largest amounts are given.", "doses": [{"dose": "Ir(C2H4)2(acac)", "gases_given_off_less_taken_up": {"CO2(g)": 4.7, "H2(g)": 4.1, "H2O(g)": 3.4, "C2H4(g)": 2.5, "Ir(C2H4)2(acac)(g)": -2.4, "CO(g)": 1.4, "Hacac(g)": 0.17}, "left_after_its_purge": {"CH*": 6.8, "CH3C(C)O*": 0.51, "CH2C*": 0.22, "C*": 0.17, "CHC*": 0.1}}, {"dose": "H2O2", "gases_given_off_less_taken_up": {"H2O(g)": 42, "H2O2(g)": -37, "CO2(g)": 9.3, "O2(g)": 2.2, "H2(g)": 0.076}, "left_after_its_purge": {"O*": 10}}]}, "simulated_window_up_to_400_°C": {"rev-vdW-DF2": "200 to 350 °C", "r²SCAN+rVV10": "175 to 400 °C", "optB88-vdW": "250 to 350 °C", "RPBE": "none", "agreement": "The functionals disagree on whether there is one.", "rev-vdW-DF2, if every adsorbate crowds every other": "350 °C", "rev-vdW-DF2, if the steps whose tops weren't found have no barrier": "200 to 350 °C", "what the precursor's own deposition leaves of each window if its carbon can also become graphite with no barrier": {"rev-vdW-DF2": "none", "r²SCAN+rVV10": "175 °C", "optB88-vdW": "none"}, "caveat": "Within rev-vdW-DF2's window, a long dose of the precursor by itself favours solid C. It might go on decomposing on that solid, which the model can't show, so a real window may end far lower.", "solids_within_a_cycle": "At 275 °C rev-vdW-DF2 favours solid C after Ir(C2H4)2(acac), by 0.99 eV an atom; and IrO2 after H2O2, by 0.48 eV an atom. The model keeps such atoms on top, for another dose to remove, so a real film may be less pure, or that solid.", "self-limited growth, without the window's other conditions": {"rev-vdW-DF2": "150 to 350 °C", "r²SCAN+rVV10": "125 to 400 °C", "optB88-vdW": "175 to 350 °C", "RPBE": "none"}}}